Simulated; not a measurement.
{"series": "Core levels after a step on amorphous SiO₂ with 4.1 OH per nm²: first M(NMe₂)₄ binds at O–H and loses NMe₂ as HNMe₂; then the grafted group loses NMe₂ as HNMe₂ to another O–H; and in this step the grafted group loses NMe₂ as HNMe₂ to another O–H", "what_changes": "the central atom M", "about": "These values are gathered from the members' own records, and the series may have further members that aren't given here. A pair of members is compared in the methods that have both. The methods disagree on it if two put it in opposite orders, each by more than any stated margin, and it's otherwise too close to tell if one is within that margin. Signs are counted likewise. A percentage is null where the mean size is within the margin. Agreement between methods doesn't show that they're right.", "quantities": [{"quantity": "N 1s binding energy from the clean face's vacuum level, in eV", "methods_and_checks": ["Plane-wave PAW DFT in VASP 6.6.1, as the difference of total energies with and without a core hole, corrected on a surface for the hole's periodic images. Each functional takes the same structure, which r²SCAN+rVV10 in our DFT code relaxed, mostly from a learned potential's proposal. Each element's binding energies are tied to one measured line, so the functionals' agreement on their size shows little, and it's their changes between members that test them. The runs have a frozen core, and on our test molecules r²SCAN's 2p shifts of Al, Si, P and S were on average 6 to 7% larger than all-electron PySCF's, by up to 0.6 eV, and some metals' were off by as large a share or more. A small shift whose initial- and final-state parts nearly cancel can be off by a larger one. A member with unlike atoms of an element gives the sort that its note names. Unless the quantity names an element, that atom can be of another element from one member to the next, as the one that binds comes first. Outside metals each face has its own zero, its vacuum level, so a change of binding energy between faces includes that of their potentials, and spectra wouldn't show it as it stands. Members can differ in their site and coverage, and their own records have the known errors."], "members": [{"member": "Sn", "note": "1s of N in C2H6NSn, bonded to 2 C and Sn; its sort is unchecked against measurements", "r²SCAN": 404.35, "HSE06": 404.44, "PBEsol": 404.51}, {"member": "Zr", "note": "1s of N in C2H6NZr, bonded to 2 C and Zr; its sort is unchecked against measurements", "r²SCAN": 403.9, "HSE06": 403.94, "PBEsol": 404.06}], "agreement": {"margin": 0.1, "all methods": {"on_each_member's_sign": {"agree": 2, "disagree": 0}, "on_each_pair's_order": {"agree": 1, "disagree": 0}}, "HSE06 against r²SCAN": {"on_each_member's_sign": {"agree": 2, "disagree": 0}, "on_each_pair's_order": {"agree": 1, "disagree": 0}, "mean_difference": 0.065, "mean_absolute_difference_as_percent_of_the_mean_size": 0.0, "mean_absolute_difference_in_changes_between_members_as_percent_of_their_mean_size": 11.1}, "PBEsol against r²SCAN": {"on_each_member's_sign": {"agree": 2, "disagree": 0}, "on_each_pair's_order": {"agree": 1, "disagree": 0}, "mean_difference": 0.16, "mean_absolute_difference_as_percent_of_the_mean_size": 0.0, "mean_absolute_difference_in_changes_between_members_as_percent_of_their_mean_size": 0.0}}}, {"quantity": "C 1s binding energy from the clean face's vacuum level, in eV", "methods_and_checks": ["Plane-wave PAW DFT in VASP 6.6.1, as the difference of total energies with and without a core hole, corrected on a surface for the hole's periodic images. Each functional takes the same structure, which r²SCAN+rVV10 in our DFT code relaxed, mostly from a learned potential's proposal. Each element's binding energies are tied to one measured line, so the functionals' agreement on their size shows little, and it's their changes between members that test them. The runs have a frozen core, and on our test molecules r²SCAN's 2p shifts of Al, Si, P and S were on average 6 to 7% larger than all-electron PySCF's, by up to 0.6 eV, and some metals' were off by as large a share or more. A small shift whose initial- and final-state parts nearly cancel can be off by a larger one. A member with unlike atoms of an element gives the sort that its note names. Unless the quantity names an element, that atom can be of another element from one member to the next, as the one that binds comes first. Outside metals each face has its own zero, its vacuum level, so a change of binding energy between faces includes that of their potentials, and spectra wouldn't show it as it stands. Members can differ in their site and coverage, and their own records have the known errors."], "members": [{"member": "Sn", "note": "1s of C in C2H6NSn, bonded to 3 H and N; its sort is unchecked against measurements", "r²SCAN": 291.31, "HSE06": 291.34, "PBEsol": 291.27}, {"member": "Zr", "note": "1s of C in C2H6NZr, bonded to 3 H and N; its sort is unchecked against measurements", "r²SCAN": 291.47, "HSE06": 291.49, "PBEsol": 291.43}], "agreement": {"margin": 0.1, "all methods": {"on_each_member's_sign": {"agree": 2, "disagree": 0}, "on_each_pair's_order": {"agree": 1, "disagree": 0}}, "HSE06 against r²SCAN": {"on_each_member's_sign": {"agree": 2, "disagree": 0}, "on_each_pair's_order": {"agree": 1, "disagree": 0}, "mean_difference": 0.025, "mean_absolute_difference_as_percent_of_the_mean_size": 0.0, "mean_absolute_difference_in_changes_between_members_as_percent_of_their_mean_size": 6.2}, "PBEsol against r²SCAN": {"on_each_member's_sign": {"agree": 2, "disagree": 0}, "on_each_pair's_order": {"agree": 1, "disagree": 0}, "mean_difference": -0.04, "mean_absolute_difference_as_percent_of_the_mean_size": 0.0, "mean_absolute_difference_in_changes_between_members_as_percent_of_their_mean_size": 0.0}}}, {"quantity": "shift from the substrate's own line, of a surface atom that the species has changed, in eV", "methods_and_checks": ["Plane-wave PAW DFT in VASP 6.6.1, as the difference of total energies with and without a core hole, corrected on a surface for the hole's periodic images. Each functional takes the same structure, which r²SCAN+rVV10 in our DFT code relaxed, mostly from a learned potential's proposal. Each element's binding energies are tied to one measured line, so the functionals' agreement on their size shows little, and it's their changes between members that test them. The runs have a frozen core, and on our test molecules r²SCAN's 2p shifts of Al, Si, P and S were on average 6 to 7% larger than all-electron PySCF's, by up to 0.6 eV, and some metals' were off by as large a share or more. A small shift whose initial- and final-state parts nearly cancel can be off by a larger one. A member with unlike atoms of an element gives the sort that its note names. Unless the quantity names an element, that atom can be of another element from one member to the next, as the one that binds comes first. Outside metals each face has its own zero, its vacuum level, so a change of binding energy between faces includes that of their potentials, and spectra wouldn't show it as it stands. Members can differ in their site and coverage, and their own records have the known errors."], "members": [{"member": "Sn", "note": "1s of surface O bonded to Si, and to Sn of the species; its sort is unchecked against measurements", "r²SCAN": -0.81, "HSE06": -0.77, "PBEsol": -0.76}, {"member": "Zr", "note": "1s of surface O bonded to Si, and to Zr of the species; its sort is unchecked against measurements", "r²SCAN": -1.33, "HSE06": -1.28, "PBEsol": -1.2}], "agreement": {"margin": 0.1, "all methods": {"on_each_member's_sign": {"agree": 2, "disagree": 0}, "on_each_pair's_order": {"agree": 1, "disagree": 0}}, "HSE06 against r²SCAN": {"on_each_member's_sign": {"agree": 2, "disagree": 0}, "on_each_pair's_order": {"agree": 1, "disagree": 0}, "mean_difference": 0.045, "mean_absolute_difference_as_percent_of_the_mean_size": 4.2, "mean_absolute_difference_in_changes_between_members_as_percent_of_their_mean_size": 1.9}, "PBEsol against r²SCAN": {"on_each_member's_sign": {"agree": 2, "disagree": 0}, "on_each_pair's_order": {"agree": 1, "disagree": 0}, "mean_difference": 0.09, "mean_absolute_difference_as_percent_of_the_mean_size": 8.4, "mean_absolute_difference_in_changes_between_members_as_percent_of_their_mean_size": 15.4}}}]}